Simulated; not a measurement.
{"formula": "Pt2Se3S", "space_group": "P-3m1", "property": "infrared spectrum", "method": {"name": "r²SCAN+rVV10, from the harmonic vibrations at Γ and the Born charges, with the response to a field in r²SCAN", "program": "dft", "known_error": "In our tests of r²SCAN on 200 measured infrared and Raman lines of 41 crystals, half of the frequencies were within 1.6% and nine in ten within 7%, soft ones worst, but no intensity was compared with a measurement."}, "notes": ["By symmetry, the optical modes are 3A1g + 4Eg, seen in Raman spectra alone; 5A2u + 7Eu, seen in infrared spectra alone; and 2A1u + A2g, seen in neither.", "Only a few kinds of bond are examined in naming a mode's motion, so it may also stretch others.", "The lines are at their harmonic, transverse frequencies. Stability away from Γ wasn't calculated. Intensities are areas, averaged over directions and for a mole of the formula as it's written. A relative one has the largest as 100, and is null where symmetry forbids the line. Brackets give the direction of the field that is absorbed. Only the main shares of the kinetic energy are given.", "The values leave out spin–orbit coupling."], "caution": "Some of these results are doubtful; see the notes after them.", "structure": {"cell": {"a": 7.353, "c": 5.3}, "sites": [["Pt", "1a", 0, 0, 0], ["Pt", "3e", 0.5, 0, 0], ["Se", "6i", 0.166, 0.834, 0.2529], ["S", "2d", "1/3", "2/3", 0.7886]], "relaxed_in": "r²SCAN+rVV10", "starting_structure": "a calculated one from the Alexandria database"}, "values": {"infrared_active_lines": 12, "strongest_line_cm-1": null}, "ground_state": {"method": "r²SCAN+rVV10", "program": "dft", "energy_above_hull_meV_per_atom": 4, "magnetic_order": "none"}, "notes_on_the_results": {"notes": ["In r²SCAN+rVV10 the gap is only 0.07 eV, under our limit of 0.1 eV, below which the response to a field may not be converged. So the spectrum's numbers are only as calculated, and none but the number of lines counts as a value.", "The Born charges, as means over directions and each element's atoms, are 2.10 for Pt, −1.13 for Se and −0.83 for S. A line's dipole needn't follow from the mean Born charges, since their principal values run from −0.36 to 3.74 for Pt, from −1.92 to 0.01 for Se and from −1.51 to 0.53 for S.", "The remaining notes are on the crystal's structure and ground state.", "In r²SCAN+rVV10, a gap as narrow as this crystal's is often half the real one, or less."]}, "run_times": {"this_property": ["r²SCAN+rVV10 finite-difference Γ-point phonons with their ground state (12 atoms, 175 k-points): 1.7 min on 16 vCPUs (AMD EPYC).", "r²SCAN DFPT permittivity and Born charges with their ground state (12 atoms, 175 k-points, 704-point k-mesh for the density and further k-points of its own for the field's response): 3.6 min on 16 vCPUs (AMD EPYC).", "Together these used 86 vCPU-minutes."]}}